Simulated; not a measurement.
{"formula": "CaAgSn2", "space_group": "Cmcm", "property": "optical response and colour of a metal", "method": {"name": "r²SCAN", "program": "dft", "known_error": "In our tests on 21 metals, its reflectance near 633 nm missed the measured one by 4 percentage points in the median, but by 19 to 28 in copper, TiN and AuAl₂, and in an earlier test by 38 in VN."}, "notes": ["The spectrum is that of independent particles, without local fields or spin–orbit coupling. The free electrons' damping isn't calculated, but taken as 0.1 eV. The transitions between bands are smeared by 0.1 eV, and their lifetimes, which would smooth peaks and dips, are left out.", "A reflectance is a flat surface's at normal incidence, and the colour is that of its mirror reflection in daylight. They and ε are means over polarisations. The film is free-standing and has that mean ε, and the sunlight is AM1.5G. The sphere is far smaller than the wavelength, and a value for a range is a mean over photon energy. The dip is the lowest clear local minimum from 390 to 750 nm, and its place is only rough.", "r²SCAN puts the filled d bands of Ag too high, so any transitions from them begin too low, in a true metal by some tenths of an eV.", "The lowest plasmon is taken as the first energy at which ε₁ rises through zero with an ε₂ under 2, or under 5 if that zero is sharp. The strongest peak of energy loss can lie far higher. Over 8 eV ε₁ often grazes zero, so the plasmon can be many eV wide, and another zero could have counted. Its energy hasn't been tested against measurement.", "The remaining notes are on the crystal's structure and ground state.", "r²SCAN puts grey tin, the reference for Sn, about 0.1 eV per atom too far below white tin, the metal (against the real difference in Mehl et al., arXiv:2010.07168). So a metal's formation energy can be about 0.1 eV too high for each Sn atom, as our fit to measured intermetallics also finds, with a wide scatter. That changes its energy above the hull only where elemental Sn is a competing phase."], "values": {"unscreened_plasma_energy_of_free_electrons_eV": 4.7, "least_unscreened_plasma_energy_over_polarisations_eV": 3.8, "polarisation_of_plasmon_and_onset": "along b", "lowest_plasmon_eV": 11.99, "interband_onset_eV": null, "reflectance_percent": {"450 nm": 56, "550 nm": 52, "633 nm": 54, "650 nm": 54}, "permittivity_at_633_nm": {"ε1": -0.35, "ε2": 19}, "dip_in_reflectance": {"wavelength_nm": 520, "reflectance_percent": 50}, "interband_ε2": {"0.5 eV": 43, "0.75 eV": 33, "1 eV": 32, "1.25 eV": 23, "1.5 eV": 18, "2 eV": 18, "3 eV": 17, "5 eV": 4.9}, "plasmonic_quality_−ε1/ε2_at_633_nm": 0.02, "colour_CIELAB": {"L*": 77, "a*": 4, "b*": -4, "C*": 5}, "sunlight_absorbed_by_an_opaque_piece_percent": 41, "daylight_through_a_10_nm_film_percent": 26, "width_of_hyperbolic_range_eV": 0.0, "absorption_of_a_small_sphere_in_water_um2_per_um3": {"400 to 700 nm": 13, "700 to 1350 nm": 5.9}, "mean_interband_ε2_from_800_to_2500_nm": 29}, "structure": {"cell": {"a": 4.649, "b": 11.763, "c": 7.335}, "sites": [["Ca", "4c", 0, 0.0784, 0.25], ["Ag", "4c", 0, 0.8022, 0.25], ["Sn", "8f", 0, 0.3741, 0.0445]], "relaxed_in": "r²SCAN", "starting_structure": "a calculated one from the Alexandria database"}, "ground_state": {"method": "r²SCAN", "program": "dft", "energy_above_hull_meV_per_atom": 64, "magnetic_order": "none"}, "notes_on_the_results": {"notes": ["The free electrons' plasma energy is 4.70 eV (3.8 along a, 5.3 along b and 4.9 along c). The plasmon is given for light polarised along b, where the crystal conducts best. With the transitions between bands, the lowest plasmon lies at 11.99 eV, where that polarisation's ε₁ rises through zero and ε₂, with the free electrons' part, is 0.45.", "Up to 8 eV, the mean ε₂ of the transitions between bands has a local peak of 20 at 2.7 eV. For light polarised along b, the ε₂ of the transitions between bands is already over 1 at 0.3 eV, the lowest energy that is looked at, so no onset is given. A clear window, in which it stays under 1 just above the plasmon, is looked for only where the plasmon lies under 5 eV.", "At 633 nm, by axis, ε is 7.3 + 16i along a, −6.1 + 19i along b and −2.3 + 21i along c. Depending on the polarisation, it reflects 45% along a, 60% along b and 57% along c, a contrast of 14 points by the unrounded values.", "The absorption of a small sphere of it in water has no strong, clear peak between 0.5 and 5 eV, but rises to 106 μm² per μm³ by 5 eV. The sphere's plasmon needs ε₁ near −3.5 and a small ε₂.", "From 0.97 eV to 2.83 eV, ε₁ is negative for one polarisation and positive for another. But to count as hyperbolic it has to be larger in size than ε₂ in both, and no such range is 0.05 eV wide. Within that stretch it comes nearest at 1.64 eV, where ε is 8.3 + 15i along a, −11 + 19i along b and 0.11 + 17i along c."]}, "run_times": {"this_property": ["r²SCAN single point with independent-particle optics (8 atoms, 300 k-points, 124 bands, k·p interpolation between the k-points): 1.8 min on 4 vCPUs (AMD EPYC)."]}}